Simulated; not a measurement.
{"formula": "Co2Ni3Cu", "space_group": "P4/mmm", "property": "surface energy and work function", "of": {"face": "(1 0 0)", "termination": "half a plane of Ni, with Co2Cu at 1.23 Å beneath it as cut"}, "method": {"name": "r²SCAN on a slab", "program": "dft", "known_error": "In our r²SCAN tests on four faces of Fe and Ni, work functions were 0.25 to 1.0 eV too low, and Fe's mean surface energy matched measurement; other magnets' are untested."}, "notes": ["The slab was started in the crystal's magnetic order, and no other was tried at the face.", "The surface stress is rough: in our test on one face of a metal, it went from 0.8 to 1.9 N/m with the mesh and the thickness.", "The moments are sizes, for each element's outermost atoms, however deep those lie. Each is within a sphere whose radius is about 0.4 of its atom's shortest bond, so a change in that bond at the face changes the value by that alone.", "The cut leaves half of one plane on each side, and a face that ends in a whole plane can have very different values.", "The slab is bare and stoichiometric. A learned potential (PET-OMat) chose its cut and starting positions, from which r²SCAN relaxed it. A reconstruction may have been missed, and no other thickness was tried.", "The remaining notes are on the crystal's structure and ground state.", "r²SCAN puts the magnetic metals Cr, Fe and Co too low in energy beside many of their compounds, so one that has been made can seem unstable, most of all where that element is among its competing phases.", "r²SCAN can give a metal moments that are too large, or that the real one lacks, and can choose the wrong order."], "values": {"surface_energy_J_per_m2": 2.46, "work_function_eV": 4.36, "tensile_surface_stress_averaged_over_directions_N_per_m": 1.5, "outer_atoms_move_out_from_slab_middle_A": {"Ni": -0.11}, "moment_within_spheres_of_topmost_atoms_μB": {"Ni": 0.82, "Co": 2.06}, "their_moment_within_spheres_in_the_crystal_μB": {"Ni": 0.7, "Co": 2.0}}, "structure": {"cell": {"a": 2.462, "c": 10.606}, "sites": [["Co", "2g", 0, 0, 0.1678], ["Ni", "1c", 0.5, 0.5, 0], ["Ni", "2h", 0.5, 0.5, 0.3295], ["Cu", "1b", 0, 0, 0.5]], "relaxed_in": "r²SCAN", "starting_structure": "a calculated one from the Alexandria database", "slab": {"atoms": 60, "thickness_A": 12.3, "surface_cell": {"a": 2.46, "b": 21.21, "gamma": 90.0}}}, "ground_state": {"method": "r²SCAN", "program": "dft", "energy_above_hull_meV_per_atom": 30, "magnetic_order": "ferromagnetic"}, "notes_on_the_results": {"notes": ["The cut breaks 30.6 Co–Ni (2.44 to 2.49 Å), 15.3 Ni–Cu (2.51 Å), 11.5 Ni–Ni (2.46 Å), 7.7 Co–Co (2.46 Å) and 3.8 Cu–Cu (2.46 Å) bonds per nm², for the two new faces together.", "Another cut of this face gives 2.44 J/m², as the mean of its two sides.", "Another cut of this face gives 2.46 J/m²."]}, "run_times": {"this_property": ["The learned potential PET-OMat, first guess at the structure, which DFT may not use (6 atoms): 7 s on 4 vCPUs (AMD EPYC).", "The learned potential PET-OMat, screening and relaxations of candidate slabs, 3 runs (at most 96 atoms): from 32 s (1 face) to 93 s (14 faces) on 16 vCPUs (Intel Xeon), summing to 2.8 min.", "r²SCAN relaxation in a fixed cell (6 atoms, 225 k-points, spin-polarised, cell with vacuum, 4 steps): 17 s on 4 vCPUs (AMD EPYC).", "r²SCAN relaxation in a fixed cell, 4 runs (spin-polarised, cell with vacuum, 4 steps): from 98 s (30 atoms, 60 k-points) to 4.5 min (60 atoms, 30 k-points) on 16 vCPUs, summing to 13 min.", "r²SCAN single point (6 atoms, 484 k-points, spin-polarised, cell with vacuum): 22 s on 4 vCPUs (AMD EPYC).", "r²SCAN single point, 8 runs (spin-polarised): from 30 s (6 atoms, 3,388 k-points) to 5.8 min (60 atoms, 66 k-points, cell with vacuum) on 16 vCPUs, summing to 14 min.", "Together these used 8.0 vCPU-hours.", "These runs were for 5 cuts of its faces together."]}}